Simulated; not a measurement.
{"formula": "CdAl2Se2S2", "space_group": "C2", "property": "spin–orbit splittings at the band edges", "method": {"name": "r²SCAN with spin–orbit coupling", "program": "dft", "known_error": "In our tests on 11 semiconductors with no atom heavier than tellurium, r²SCAN's split-off energies were typically 5% under the measured ones (in Carrier and Wei, arXiv:cond-mat/0403409), while its gaps are usually too narrow, and its spin splittings have had only one test against measurement (Sakano et al., arXiv:1205.3005)."}, "notes": ["The bands, and so the gap, were made self-consistent with spin–orbit coupling, with no atom moved.", "Coordinates of k are in the reciprocal axes of the conventional cell.", "The remaining notes are on the crystal's structure and ground state.", "The gap in r²SCAN is typically 20 to 30% too narrow, by our tests."], "values": {"r²SCAN_gap_without_the_coupling_eV": 2.85, "r²SCAN_gap_with_the_coupling_eV": 2.84, "valence_top_at": "near k = (0.01, 0.01, 0.46)", "conduction_bottom_at": "Γ", "valence_spin_splitting_meV": 16, "valence_spin_splitting_coefficient_α_eV_Å": 0.17, "conduction_spin_splitting_meV": 0, "conduction_spin_splitting_coefficient_α_eV_Å": 0.1}, "structure": {"cell": {"a": 7.986, "b": 10.451, "c": 5.659, "beta": 133.74}, "sites": [["Cd", "2a", 0, 0, 0], ["Al", "2a", 0, 0.5003, 0], ["Al", "2b", 0, 0.7408, 0.5], ["Se", "4c", 0.2263, 0.359, 0.4625], ["S", "4c", 0.2148, 0.6293, 0.9739]], "relaxed_in": "r²SCAN", "starting_structure": "a calculated one from the Open Quantum Materials Database"}, "ground_state": {"method": "r²SCAN", "program": "dft", "energy_above_hull_meV_per_atom": 4, "magnetic_order": "none"}, "notes_on_the_results": {"notes": ["Without the coupling, neither edge is a threefold level that lies clear of the other bands, so no split-off energy is given.", "Spins at the valence edge: the band's two branches lie 16 meV apart. The edge lies 0.057 Å⁻¹ from the zone-boundary point k = (0, 0, 0.5), where time reversal makes them meet, and 2.5 meV higher than the band there. Near that point they part by 2αk, with a linear coefficient α of 0.17 eV Å roughly along [0 0 1] and next to nothing across it. The spins keep mostly to one axis, roughly along [3 0 2]. Their component along it makes up 100% of their squared length, with each direction of k weighted by its splitting squared. Rashba's pattern makes up 45% of the spins' squared length, with the same weights.", "Spins at the conduction edge: the band's two branches lie within 1 meV of each other. Near Γ they part by 2αk, with a linear coefficient α of 0.10 eV Å roughly along [1 0 2], 0.06 roughly along [3 0 −1], and next to nothing at right angles to both. The spins circle round the point at right angles to k, in Rashba's pattern. Their component along any one axis makes up at most 74% of their squared length, with each direction of k weighted by its splitting squared. Rashba's pattern makes up 93% of the spins' squared length, with the same weights."]}, "run_times": {"this_property": ["r²SCAN+SOC single point with band energies (7 atoms, 60 k-points, with a search for the band edges over many further k-points): 33 s on 16 vCPUs (Intel Xeon)."]}}